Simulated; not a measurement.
{"fragment": "CH2NHC", "formula": "C2H3N", "face": "CoSi₂(111)", "about": "Part of a network of reactions for the thermal atomic layer deposition of CoSi2 on itself. The slab was cut from the crystal at rev-vdW-DF2's lattice (a = 5.349 Å), and is 10.7 Å thick, with its lowest 50% of atoms held and Si outermost. In rev-vdW-DF2 it had the lowest surface energy of 18 endings of 9 low-index faces that aren't polar, each in its smallest cell, at chemical potentials midway between those of the film's equilibria with its two neighbouring solids. In rev-vdW-DF2's tests of this slab with Cl, CO and an adatom, a finer k-mesh than the energies' moved an energy of adsorption by up to 0.02 eV (1.6%), a wider cell (where the site was the same) by 0.01 eV (1.2%), and more held layers by 0.09 eV (7.5%), where the percentages are of those energies' mean size.", "method": "Plane-wave PAW DFT. rev-vdW-DF2 made the structures and vibrations, from starts that learned potentials proposed, and r²SCAN+rVV10, optB88-vdW and RPBE are single points on those structures. optB88-vdW is close kin to rev-vdW-DF2, so their agreement shows little, and RPBE has no dispersion, so it binds large fragments too weakly. A star marks what is adsorbed. Each fragment is alone in its cell on a clean face, where a film that grows is crowded and rough. Energies are electronic, with no zero-point energy unless they say so. The slab is Co36Si72, with its lowest 54 atoms held, in a cell of 1.12 nm² by 27.5 Å, with a dipole correction. Its k-mesh is 2×2 shifted for structures and 3×3 shifted for energies, which are extrapolated from a Gaussian smearing of 0.2 eV. Each energy had a search for lower electronic states. rev-vdW-DF2's also tested for a magnet, and the other methods have spin only where it found one. Free molecules and solids were relaxed in rev-vdW-DF2 too, in cells and meshes of their own, and each method has one cutoff for them and the slab. Atoms count as bonded within 1.22 times the sum of their covalent radii plus 0.1 Å, and hollows of different stacking aren't told apart. Wavenumbers are with the slab held still, so by the reduced mass the stretch of a bond to one of its atoms is too low, by up to about half where that atom is much the lighter.", "search": "The learned potential PET-MAD relaxed 112 starts, which were made by docking it at random sites. It then tried 64 changes to the lowest. Another learned potential relaxed 144 more starts. DFT relaxed 2 of the proposed structures.", "known_errors": ["Against 9 binding energies of H, O and small molecules on Ru, Rh and Ir, derived from measurements, the mean absolute error was 0.33 eV (29% of the mean size) in rev-vdW-DF2, 0.49 (43%) in r²SCAN+rVV10, 0.33 (29%) in optB88-vdW and 0.29 (25%) in RPBE. In rev-vdW-DF2, all of them were too strong. RPBE's error is mostly that of NH₃ and two alkanes, which it binds too weakly or not at all. In rev-vdW-DF2, 7 differences between them of over 0.2 eV (0.61 on average) were 25% off, and 100% had the right sign. So rev-vdW-DF2 missed our pass mark (0.2 eV and 25%, with differences under 50% off and 85% right in sign). Trends between faces are barely tested. No measured case had a halogen, a precursor or a large ligand, or was on Mo or a compound.", "A random 75 early fragments were searched again, about three times as hard and from another seed. In rev-vdW-DF2 that found a state over 0.1 eV lower (3% of a mean formation energy) in 6 of them, by at most 0.8 eV. The larger ones among them had had about 50 to 65 starts on PET-MAD, where later ones have 112."], "first_starts_that_became_something_else_on_PET-MAD": {"CH2NC* + H*": 5, "cyclo[CCH2NH]*": 3}, "formation_energy_eV": {"reaction": "2 CH4(g) + NH3(g) → CH2NHC* + 4 H2(g)", "rev-vdW-DF2": 2.73, "r²SCAN+rVV10": 2.91, "optB88-vdW": 2.74, "RPBE": 3.7, "range": "0.97 eV, 32% of their mean size (0.18 eV without RPBE)", "signs": "agree"}, "in_rev-vdW-DF2": {"bonded": "C to 1 Co and 1 Si; C to 1 Si", "bonds_to_the_slab_Å": {"C1–Si(s)": [1.84], "C1–Co(s)": [1.85], "C4–Si(s)": [1.95]}, "own_bonds_Å": {"C1–N2": 1.31, "N2–H3": 1.02, "N2–C4": 1.47, "C4–H5": 1.1, "C4–H6": 1.1}, "bader_charge_e": -1.21, "bader_charges_e": {"C1": -0.29, "N2": -1.13, "H3": 0.4, "C4": -0.26, "H5": 0.04, "H6": 0.04}, "work_function_eV": {"clean": 5.15, "with_it": 4.3}, "d_band_centre_of_the_bonded_atoms_when_clean_eV": -1.26, "largest_move_of_a_slab_atom_Å": 0.21, "poses_and_their_eV_above_it_on_the_structures_mesh": [["C to 1 Co and 1 Si; C to 1 Si", 0.0], ["C to 2 Co and 2 Si; C to 1 Si", 0.74]], "structure_Å": "C1 0.00 0.00 1.06; N2 0.70 -0.42 2.08; H3 0.97 0.22 2.84; C4 1.33 -1.75 2.00; H5 0.65 -2.53 2.37; H6 2.26 -1.76 2.59; Co(s) -0.33 -0.80 -0.58; Si(s) -0.37 1.56 0.14; Si(s) 1.59 -1.97 0.08"}, "run_times": ["a search for a fragment's poses with the learned potential PET-MAD (114 atoms): 1,254 s on 16 vCPUs (Intel Xeon).", "relaxations with a learned potential, and not DFT (114 atoms): 26 s on one shared H100.", "rev-vdW-DF2 relaxation of a slab, 3 runs (108 to 114 atoms): 32 to 123 s each on 16 vCPUs (AMD EPYC).", "rev-vdW-DF2 single point on a slab, with a search for lower electronic states, 3 runs (108 to 114 atoms): 19 to 245 s each on 16 vCPUs (AMD EPYC).", "r²SCAN+rVV10 single point on a slab, with a search for lower electronic states, 2 runs (108 to 114 atoms): 115 to 334 s each on 16 vCPUs (AMD EPYC).", "optB88-vdW single point on a slab, with a search for lower electronic states, 2 runs (108 to 114 atoms): 45 to 200 s each on 16 vCPUs (AMD EPYC, Intel Xeon).", "RPBE single point on a slab, with a search for lower electronic states, 2 runs (108 to 114 atoms): 34 to 64 s each on 16 vCPUs (AMD EPYC, Intel Xeon).", "rev-vdW-DF2 force constants of an adsorbate by finite differences in the DFT code (114 atoms): 765 s on 16 vCPUs (Intel Xeon)."]}